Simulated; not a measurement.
{"formula": "V3MoO6", "space_group": "R3", "property": "surface energy and band edges", "of": {"face": "(1 0 -1 1)", "terminations": ["O, with V at 0.45 Å, O at 0.88 Å and Mo at 1.28 Å beneath it as cut", "O, with V at 0.34 Å, O at 0.69 Å and V at 1.18 Å beneath it as cut"]}, "method": {"name": "r²SCAN+U (U = 1 eV on V and 2.7 eV on Mo) on a slab", "program": "our DFT code", "known_error": "Magnets with a gap are untested, and on ten faces of other crystals ionisation energies were on average 0.8 eV too low in r²SCAN and 0.4 eV off in HSE06, and up to 1.7 and 1.1 too low. No slab in those tests had a U."}, "notes": ["Those differ slightly, which adds to the error of any difference between the runs, and can by itself fail a check.", "The slab was started in the crystal's magnetic order, and no other was tried at the face.", "The band edges are the crystal's own, and leave out the face's states in the gap, which either side may hold.", "The moments are sizes, for each element's outermost atoms, however deep those lie. Each is within a sphere whose radius is about 0.4 of its atom's shortest bond, so a change in that bond at the face changes the value by that alone.", "The cut breaks 19.9 V–O (1.98 to 2.11 Å) and 4.0 Mo–O (2.14 Å) bonds per nm², for the two new faces together.", "The slab's two sides differ, so its energy and stress are their means, and any pair of numbers is in the order of the terminations.", "The slab is bare and stoichiometric. A learned potential (PET-OMat) chose its cut and starting positions, from which r²SCAN+U relaxed it, with its middle held. A reconstruction may have been missed.", "The remaining notes are on the crystal's structure and ground state.", "In r²SCAN+U, our DFT code puts Mo₂O₃, of which our lists have no measured sample, 0.2 eV per Mo below a mixture of Mo and MoO₂, with the metal at its fitted energy. VASP, whose U acts on other orbitals, puts it 0.1 eV above. So the energy of a reaction in which trivalent Mo changes its valence is unsure by a few tenths of an eV per Mo, which can bear on the energy above the hull.", "The gap in r²SCAN+U may be too narrow, but a U on Mo or W can also open a gap in a crystal that is really a metal.", "r²SCAN+U can choose the wrong magnetic order, or give one to a crystal that really has none."], "caution": "Some of these results are doubtful; see the notes after them.", "structure": {"cell": {"a": 5.098, "c": 14.124}, "sites": [["V", "3a", 0, 0, 0], ["V", "3a", 0, 0, 0.1992], ["V", "3a", 0, 0, 0.5005], ["Mo", "3a", 0, 0, 0.6973], ["O", "9b", 0.0048, 0.687, 0.5975], ["O", "9b", 0.0143, 0.3066, 0.1011]], "relaxed_in": "r²SCAN+U (U = 1 eV on V and 2.7 eV on Mo)", "starting_structure": "a calculated one from the Materials Project", "slab": {"atoms": 100, "thickness_A": 21.1, "surface_cell": {"a": 5.1, "b": 9.87, "gamma": 90.0}}}, "values": {"mean_surface_energy_J_per_m2": 2.0, "ionisation_energy_eV": [4.91, 4.87], "electron_affinity_eV": [4.09, 4.05], "filled_surface_states_above_valence_top_eV": 0.27, "mean_tensile_surface_stress_averaged_over_directions_N_per_m": -0.1, "outer_atoms_move_out_from_slab_middle_A": [{"O": -0.04}, {"O": 0.08}], "moment_within_spheres_of_topmost_atoms_μB": [{"V": 1.32, "Mo": 1.42}, {"V": 1.41, "Mo": 1.61}], "their_moment_within_spheres_in_the_crystal_μB": [{"V": 1.46, "Mo": 1.61}, {"V": 1.51, "Mo": 1.61}]}, "ground_state": {"method": "r²SCAN+U", "program": "our DFT code", "energy_above_hull_meV_per_atom": 14, "magnetic_order": "antiferromagnetic"}, "notes_on_the_results": {"notes": ["A calculation of the band edges in HSE06 failed.", "In the slab's middle, the orbitals that have a U started from the crystal's own filling. Near its faces they went on from a thinner slab's, which had started from that too. The free atoms were slightly shaken. Some or all of the outer V ions ended in another filling than the crystal's. The outer ions' other fillings weren't searched, and one may lie lower.", "Another cut of this face, which the learned potential puts about as low or lower, wasn't calculated to the end or failed a check."]}, "run_times": {"this_property": ["The learned potential PET-OMat, first guess at the structure, which DFT may not use (20 atoms): 8 s on 4 vCPUs (Intel Xeon).", "The learned potential PET-OMat, screening and relaxations of candidate slabs, 4 runs: from 49 s (at most 96 atoms, 1 face) to 5.1 min (at most 200 atoms, 8 faces) on 16 vCPUs (AMD EPYC), summing to 9.4 min.", "Our DFT code, r²SCAN+U single point, 21 runs (spin-polarised): from 20 s (20 atoms, 144 k-points) to 13 min (100 atoms, 18 k-points, cell with vacuum) on 16 vCPUs (AMD EPYC), summing to 63 min.", "Our DFT code, r²SCAN+U single point, 2 runs (60 atoms, 121 k-points, spin-polarised, cell with vacuum): 11 to 12 min each on 32 vCPUs (AMD EPYC).", "Our DFT code, r²SCAN+U relaxation in a fixed cell, 13 runs (spin-polarised): from 69 s (20 atoms, 144 k-points, 5 steps) to 13 min (100 atoms, 15 k-points, cell with vacuum, 8 steps) on 16 vCPUs (AMD EPYC), summing to 77 min.", "Our DFT code, r²SCAN+U single point with band energies, 6 runs (spin-polarised): from 10 s (20 atoms, 100 k-points, bands at 1 k-point) to 10 min (100 atoms, 18 k-points, bands at 22 k-points, cell with vacuum) on 16 vCPUs (AMD EPYC), summing to 40 min.", "Our DFT code, r²SCAN+U single point with band energies (20 atoms, 32 k-points, bands at 1 k-point, spin-polarised): 15 s on 4 vCPUs (AMD EPYC).", "Our DFT code, HSE06 single point with band energies (20 atoms, 32 k-points, bands at 3 k-points, spin-polarised): 68 s on 16 vCPUs (Intel Xeon).", "Our DFT code, HSE06 single point, with its SCF unconverged, 4 runs (spin-polarised, cell with vacuum): from 6.1 min (40 atoms, 16 k-points) to 21 min (60 atoms, 8 k-points) on 16 vCPUs (AMD EPYC), summing to 52 min.", "Our DFT code, HSE06 single point, unfinished, 2 runs (60 atoms, 8 k-points, spin-polarised, cell with vacuum): 10 h each on 16 vCPUs (AMD EPYC).", "Our DFT code, r²SCAN+U single point, with its SCF unconverged, 2 runs (60 atoms, 36 k-points, spin-polarised, cell with vacuum): 73 to 76 min each on 16 vCPUs (AMD EPYC).", "Our DFT code, r²SCAN+U single point, out of memory, 2 runs (60 atoms, 36 k-points, spin-polarised, cell with vacuum): 6 to 7 s each on 16 vCPUs (AMD EPYC).", "Our DFT code, r²SCAN+U single point (60 atoms, 36 k-points, spin-polarised, cell with vacuum): 79 min on 32 vCPUs (Intel Xeon).", "Our DFT code, r²SCAN+U single point (60 atoms, 36 k-points, spin-polarised, cell with vacuum): 49 min on 16 vCPUs (AMD EPYC).", "Our DFT code, HSE06 single point, 2 runs (40 atoms, 16 k-points, spin-polarised, cell with vacuum): 67 min to 1.9 h each on 16 vCPUs (AMD EPYC).", "Together these used 540 vCPU-hours.", "These runs were for 5 cuts of its faces together."]}}